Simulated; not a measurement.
{"material": "amorphous B₀.₉Ti₀.₁O₁.₅₅ on GaN", "family": "amorphous insulators on GaN and silicon carbide", "design": {"channel": "GaN", "host": "B", "guest": "Ti", "share": 0.1, "nitrogen": 0}, "what": "one cell of amorphous B₀.₉Ti₀.₁O₁.₅₅", "formula": "Ti5B46O79", "method": "Quenched from the melt with the learned potential PET-MAD, which also gave the vibrations, and relaxed with its cell in r²SCAN (our DFT code). The gap with vibrations is from one snapshot, so its difference from the gap at rest is noisy. A gap is at Γ. It passes over one filled level for every 20 anions, and up to as many empty ones that are spread over fewer than ten atoms. The optical permittivity is from r²SCAN in VASP.", "check_against_measurements": {"summary": "Barriers for holes were compared with 18 photoemission values from three groups, mostly of simple oxides on GaN. A change of insulator within one group's values was 0.63 eV off, against 1.03 eV for predicting no change, but among the metal oxides alone it was hardly better than predicting no change. Barriers for electrons failed the same check (1.6 eV off, no better than no change), and oxynitrides, the interface's own dipole and the other properties are unchecked.", "properties": {"barrier for holes": {"bar": "missed, with an error in a change of 0.63 eV, where 0.5 was allowed and predicting no change gives 1.03", "least_change_taken_as_resolved": "0.65 eV"}}, "failed": {"barrier for electrons": "an error in a change of 1.63 eV, against a bar of 0.50 and 1.60 for predicting no change"}}, "caveats": ["The hybrid's gaps of these glasses can miss those of real films by about 2 eV either way. Silica's is 9.9 eV against a measured 8.9 (Afanas'ev and Stesmans, 2000), and MgO's barriers on GaN are 2.3 eV for holes and 0.1 for electrons, against a measured 1.2 and 2.8 (Supardan and colleagues, 2019)."], "caution": "Some of these results are doubtful; see the notes after them.", "quench_ps": 13.8, "partly_crystallised": false, "density_g_cm3": 1.598, "optical_permittivity_zz": 2.041, "gap_ev": {"r2scan": 4.055, "hse06": 5.382, "dielectric_dependent_pbe0": 8.755, "dielectric_dependent_pbe0_with_vibrations": 8.534}, "cations": {"B": {"anions_around": 3.0, "median_bond_angstrom": 1.367}, "Ti": {"anions_around": 4.8, "median_bond_angstrom": 1.825}}, "largest_force_left_ev_angstrom": 0.122, "structure_from_learned_potential": {"lattice_angstrom": [[12.59, 0.0, 0.0], [0.0, 12.59, 0.0], [0.0, 0.0, 12.59]], "sites_fractional": [["O", 0.1925, 0.6371, 0.8329], ["B", 0.9192, 0.1527, 0.0531], ["B", 0.5798, 0.8858, 0.5778], ["O", 0.2071, 0.7667, 0.9705], ["O", 0.6726, 0.4605, 0.1492], ["O", 0.1277, 0.0137, 0.2009], ["O", 0.7907, 0.4949, 0.3275], ["O", 0.4571, 0.5425, 0.1829], ["B", 0.6005, 0.9377, 0.9045], ["O", 0.2169, 0.3915, 0.9908], ["B", 0.9934, 0.2402, 0.8924], ["O", 0.0976, 0.6903, 0.5024], ["O", 0.6405, 0.8903, 0.6661], ["B", 0.0414, 0.9733, 0.6151], ["O", 0.5071, 0.9646, 0.5601], ["O", 0.8293, 0.7996, 0.0268], ["O", 0.1403, 0.2394, 0.0788], ["O", 0.4827, 0.8262, 0.283], ["B", 0.0681, 0.1647, 0.6297], ["O", 0.9841, 0.8208, 0.8497], ["O", 0.061, 0.8995, 0.5395], ["O", 0.237, 0.2666, 0.2381], ["Ti", 0.6708, 0.4072, 0.3122], ["O", 0.9427, 0.1662, 0.9467], ["O", 0.3923, 0.0764, 0.4709], ["B", 0.0766, 0.911, 0.4333], ["O", 0.632, 0.0061, 0.8188], ["O", 0.5462, 0.8418, 0.869], ["B", 0.1548, 0.6762, 0.7392], ["B", 0.0902, 0.7175, 0.3977], ["B", 0.9482, 0.288, 0.2054], ["B", 0.0177, 0.5818, 0.2699], ["O", 0.6825, 0.3527, 0.4467], ["O", 0.6751, 0.7291, 0.9497], ["B", 0.5113, 0.4093, 0.6918], ["O", 0.6926, 0.9159, 0.9717], ["B", 0.8825, 0.4483, 0.304], ["B", 0.6139, 0.4858, 0.0752], ["O", 0.4414, 0.1793, 0.3186], ["B", 0.5342, 0.0422, 0.0639], ["O", 0.9579, 0.0626, 0.26], ["O", 0.2819, 0.2117, 0.4131], ["B", 0.4638, 0.5293, 0.2926], ["B", 0.3911, 0.6542, 0.4218], ["B", 0.2381, 0.4375, 0.4749], ["O", 0.0273, 0.0777, 0.5857], ["O", 0.7846, 0.3679, 0.778], ["Ti", 0.5878, 0.154, 0.2978], ["O", 0.6383, 0.6368, 0.5714], ["B", 0.6696, 0.2554, 0.4923], ["O", 0.4121, 0.3677, 0.7042], ["O", 0.3215, 0.7368, 0.4054], ["O", 0.4667, 0.6562, 0.4978], ["B", 0.6245, 0.542, 0.62], ["O", 0.0421, 0.2693, 0.6053], ["B", 0.0447, 0.8455, 0.764], ["B", 0.7291, 0.9661, 0.2586], ["B", 0.4756, 0.0088, 0.4678], ["B", 0.2037, 0.6642, 0.937], ["B", 0.5044, 0.5981, 0.9593], ["O", 0.5495, 0.4836, 0.3344], ["B", 0.5826, 0.7457, 0.8923], ["O", 0.0295, 0.9432, 0.7181], ["O", 0.2359, 0.8821, 0.116], ["O", 0.7105, 0.4952, 0.6676], ["O", 0.2147, 0.5814, 0.0076], ["O", 0.5394, 0.0836, 0.1533], ["O", 0.2258, 0.388, 0.3794], ["O", 0.339, 0.6933, 0.1771], ["B", 0.6531, 0.9879, 0.7172], ["B", 0.374, 0.1541, 0.3965], ["O", 0.9146, 0.2411, 0.1139], ["O", 0.1377, 0.1631, 0.7173], ["O", 0.0895, 0.6483, 0.3147], ["O", 0.951, 0.2905, 0.8049], ["B", 0.4049, 0.6229, 0.1303], ["O", 0.983, 0.6058, 0.168], ["O", 0.4272, 0.6352, 0.024], ["O", 0.8252, 0.9369, 0.2149], ["O", 0.8123, 0.1829, 0.7362], ["O", 0.6351, 0.2792, 0.2526], ["O", 0.0604, 0.8328, 0.0698], ["O", 0.3833, 0.5689, 0.3543], ["O", 0.6567, 0.8854, 0.275], ["O", 0.7141, 0.2462, 0.5931], ["B", 0.5624, 0.6982, 0.525], ["O", 0.171, 0.5196, 0.4918], ["B", 0.1439, 0.2637, 0.187], ["O", 0.2759, 0.9295, 0.2877], ["B", 0.0573, 0.0279, 0.2831], ["B", 0.7303, 0.8177, 0.9838], ["O", 0.0989, 0.2765, 0.9013], ["O", 0.083, 0.8226, 0.3701], ["B", 0.1556, 0.3019, 0.9948], ["O", 0.5278, 0.6512, 0.8691], ["O", 0.1595, 0.6039, 0.658], ["O", 0.5225, 0.0, 0.9731], ["O", 0.5648, 0.508, 0.9876], ["O", 0.619, 0.1753, 0.4436], ["Ti", 0.9594, 0.7744, 0.9829], ["B", 0.8899, 0.0182, 0.1868], ["B", 0.7339, 0.1637, 0.6599], ["O", 0.6899, 0.0675, 0.6511], ["B", 0.2117, 0.9453, 0.2032], ["O", 0.3169, 0.4081, 0.5449], ["B", 0.6953, 0.4073, 0.7282], ["B", 0.5576, 0.8989, 0.314], ["B", 0.1668, 0.8262, 0.0529], ["O", 0.0514, 0.2824, 0.2397], ["O", 0.5834, 0.8028, 0.507], ["O", 0.1181, 0.7767, 0.7236], ["B", 0.8419, 0.2791, 0.7698], ["B", 0.1668, 0.4852, 0.0156], ["O", 0.7097, 0.0689, 0.2775], ["O", 0.0658, 0.4772, 0.0561], ["B", 0.143, 0.6051, 0.5506], ["O", 0.5957, 0.3667, 0.7472], ["Ti", 0.1084, 0.3024, 0.7309], ["O", 0.9791, 0.4966, 0.3219], ["Ti", 0.3439, 0.7998, 0.2763], ["O", 0.9863, 0.6306, 0.9826], ["B", 0.0091, 0.572, 0.0699], ["B", 0.3199, 0.3861, 0.6502], ["O", 0.5285, 0.9872, 0.3724], ["O", 0.8917, 0.0542, 0.0839], ["O", 0.8767, 0.3476, 0.2595], ["B", 0.2499, 0.2887, 0.3455], ["O", 0.5261, 0.4953, 0.6277], ["O", 0.0821, 0.0078, 0.3865], ["O", 0.2264, 0.3747, 0.7071]]}, "structure_after_r2scan": {"lattice_angstrom": [[12.404, -0.418, -0.225], [-0.418, 13.625, 0.053], [-0.225, 0.053, 12.318]], "sites_fractional": [["O", 0.2198, 0.6257, 0.8279], ["B", 0.8888, 0.2406, 0.107], ["B", 0.557, 0.8695, 0.568], ["O", 0.2269, 0.7487, 0.9654], ["O", 0.589, 0.4334, 0.1082], ["O", 0.1556, 0.9744, 0.2036], ["O", 0.7437, 0.4787, 0.266], ["O", 0.4608, 0.5525, 0.1576], ["B", 0.611, 0.9528, 0.8742], ["O", 0.1918, 0.4051, 0.03], ["B", 0.9572, 0.2726, 0.9208], ["O", 0.1243, 0.6782, 0.4911], ["O", 0.6347, 0.908, 0.637], ["B", 0.0672, 0.9371, 0.6268], ["O", 0.4848, 0.9279, 0.5151], ["O", 0.8528, 0.842, 0.9976], ["O", 0.1049, 0.2667, 0.1198], ["O", 0.5243, 0.8266, 0.3044], ["B", 0.0777, 0.119, 0.6684], ["O", 0.0032, 0.763, 0.8412], ["O", 0.0749, 0.8771, 0.5404], ["O", 0.2152, 0.2454, 0.2782], ["Ti", 0.6305, 0.3822, 0.2565], ["O", 0.8845, 0.2556, 0.9945], ["O", 0.4204, 0.0794, 0.4609], ["B", 0.0813, 0.8886, 0.4309], ["O", 0.6294, 0.0195, 0.7844], ["O", 0.5537, 0.8596, 0.8438], ["B", 0.1834, 0.6596, 0.7292], ["B", 0.0955, 0.7096, 0.3899], ["B", 0.9463, 0.3446, 0.2648], ["B", 0.0016, 0.5931, 0.2566], ["O", 0.6568, 0.3358, 0.397], ["O", 0.6913, 0.766, 0.925], ["B", 0.4954, 0.4038, 0.7303], ["O", 0.712, 0.9406, 0.935], ["B", 0.8472, 0.4902, 0.2975], ["B", 0.5286, 0.5003, 0.0734], ["O", 0.458, 0.1806, 0.3057], ["B", 0.5197, 0.0517, 0.031], ["O", 0.0281, 0.0842, 0.2391], ["O", 0.3304, 0.2243, 0.4329], ["B", 0.45, 0.5074, 0.2703], ["B", 0.4167, 0.625, 0.4209], ["B", 0.2433, 0.4342, 0.4911], ["O", 0.0655, 0.0365, 0.6104], ["O", 0.7784, 0.3523, 0.7689], ["Ti", 0.5896, 0.1469, 0.2482], ["O", 0.6198, 0.6376, 0.6423], ["B", 0.6747, 0.2468, 0.4413], ["O", 0.395, 0.3591, 0.7414], ["O", 0.3596, 0.7082, 0.4206], ["O", 0.4963, 0.6083, 0.4959], ["B", 0.608, 0.5448, 0.6837], ["O", 0.0429, 0.2091, 0.631], ["B", 0.066, 0.8016, 0.761], ["B", 0.7451, 0.9946, 0.2441], ["B", 0.4826, 0.0036, 0.4424], ["B", 0.224, 0.654, 0.9336], ["B", 0.5024, 0.6348, 0.9507], ["O", 0.4927, 0.4247, 0.2922], ["B", 0.5911, 0.7736, 0.8737], ["O", 0.0545, 0.8971, 0.7276], ["O", 0.2538, 0.8598, 0.1109], ["O", 0.6979, 0.4947, 0.7109], ["O", 0.2306, 0.5773, 0.0087], ["O", 0.4937, 0.0986, 0.112], ["O", 0.2349, 0.371, 0.4063], ["O", 0.3674, 0.6993, 0.1942], ["B", 0.6437, 0.0023, 0.6801], ["B", 0.4039, 0.1609, 0.3956], ["O", 0.8915, 0.3226, 0.1684], ["O", 0.127, 0.1321, 0.7723], ["O", 0.0841, 0.6493, 0.3016], ["O", 0.933, 0.2689, 0.8098], ["B", 0.4241, 0.6486, 0.1272], ["O", 0.0223, 0.5438, 0.1622], ["O", 0.4558, 0.6866, 0.0314], ["O", 0.8565, 0.0014, 0.2494], ["O", 0.7918, 0.1846, 0.7085], ["O", 0.6418, 0.2635, 0.1952], ["O", 0.0765, 0.7994, 0.0595], ["O", 0.3939, 0.5602, 0.3376], ["O", 0.6935, 0.9134, 0.2934], ["O", 0.7074, 0.2445, 0.5511], ["B", 0.5531, 0.675, 0.5643], ["O", 0.1966, 0.5219, 0.4736], ["B", 0.1203, 0.2711, 0.2328], ["O", 0.2953, 0.8894, 0.2952], ["B", 0.0888, 0.0096, 0.2772], ["B", 0.7507, 0.8524, 0.9524], ["O", 0.0693, 0.2917, 0.9336], ["O", 0.0829, 0.8068, 0.3675], ["B", 0.1251, 0.3221, 0.0326], ["O", 0.5317, 0.6834, 0.8601], ["O", 0.1961, 0.5969, 0.6453], ["O", 0.5358, 0.0032, 0.9477], ["O", 0.5178, 0.5376, 0.9702], ["O", 0.6665, 0.1631, 0.3822], ["Ti", 0.957, 0.7596, 0.9786], ["B", 0.9206, 0.0785, 0.2121], ["B", 0.7184, 0.1682, 0.6207], ["O", 0.6672, 0.0782, 0.6076], ["B", 0.2324, 0.9086, 0.2046], ["O", 0.2991, 0.4134, 0.5849], ["B", 0.6857, 0.3985, 0.7431], ["B", 0.5874, 0.9119, 0.315], ["B", 0.1852, 0.8024, 0.0462], ["O", 0.0399, 0.301, 0.2939], ["O", 0.5447, 0.7717, 0.5467], ["O", 0.1395, 0.7475, 0.7135], ["B", 0.8254, 0.2677, 0.7585], ["B", 0.1587, 0.497, 0.0057], ["O", 0.6861, 0.0608, 0.1933], ["O", 0.0509, 0.5095, 0.9819], ["B", 0.1722, 0.5993, 0.536], ["O", 0.5854, 0.3519, 0.7535], ["Ti", 0.0937, 0.2589, 0.7607], ["O", 0.9025, 0.5819, 0.3003], ["Ti", 0.3829, 0.7875, 0.3037], ["O", 0.929, 0.6321, 0.0226], ["B", 0.9968, 0.5631, 0.0559], ["B", 0.3007, 0.374, 0.6853], ["O", 0.5393, 0.9966, 0.3471], ["O", 0.8823, 0.1483, 0.1438], ["O", 0.9113, 0.4137, 0.3298], ["B", 0.2626, 0.2802, 0.375], ["O", 0.507, 0.5001, 0.6977], ["O", 0.081, 0.9786, 0.3822], ["O", 0.2051, 0.3429, 0.7338]]}, "notes_on_the_results": {"known_limit": "Against 12 measured cases on GaN and SiC, ten of this method's conduction edges were within about 0.8 eV, as often high as low. MgO's was about 3 eV too low, and that of an oxide of Al and Ti 1.5 eV too high. So a change in the barrier for electrons between insulators was no better than predicting none. "}, "run_times": ["r²SCAN and HSE06 on the channel's crystal in our DFT code (4 atoms): 11 s on 16 vCPUs (Intel Xeon).", "melt, quench and vibrations of the glass with PET-MAD, 6 runs (130 atoms): 2,050 to 2,421 s each on 4 vCPUs (Intel Xeon).", "r²SCAN relaxation of the glass in our DFT code, 6 runs (130 atoms): 234 to 874 s each on 16 vCPUs (AMD EPYC).", "levels of the glass in our DFT code, once with HSE06 and twice with dielectric-dependent PBE0, 6 runs (130 atoms): 256 to 439 s each on 16 vCPUs (AMD EPYC).", "melt and quench of the insulator on the channel with PET-MAD, 10 runs (307 atoms): 1,335 to 2,073 s each on 16 vCPUs (AMD EPYC, Intel Xeon).", "r²SCAN relaxation of the stack in our DFT code, 10 runs (397 atoms): 421 to 1,012 s each on 16 vCPUs (AMD EPYC, Intel Xeon)."]}